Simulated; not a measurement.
{"formula": "Cs3Tl(SO4)2", "space_group": "P-3m1", "property": "Bader charges", "method": {"name": "r²SCAN, with Bader's analysis of the density", "program": "our DFT code", "known_error": "In our tests on over 100 crystals, our DFT code's and VASP's mean charges of an element differed by 0.01 e in the median, and by about 0.3 e at most, in perchlorates, where our DFT code's match a calculation with all the electrons."}, "notes": ["A Bader charge is not an oxidation state: in a salt it's usually smaller, and in an alloy it also counts how the atoms share the space.", "Our own script averages the atoms' charges, and gives any maximum of the density on a bond between two like atoms of a non-metal or metalloid to those atoms.", "The values leave out spin–orbit coupling.", "The remaining notes are on the crystal's structure and ground state.", "The gap in r²SCAN is typically 20 to 30% too narrow, by our tests.", "With spin–orbit coupling a gap in r²SCAN is usually too narrow, so it needn't be nearer the real one than the gap without."], "structure": {"cell": {"a": 6.299, "c": 8.14}, "sites": [["Cs", "1a", 0, 0, 0], ["Cs", "2d", "1/3", "2/3", 0.316], ["Tl", "1b", 0, 0, 0.5], ["S", "2d", "1/3", "2/3", 0.7714], ["O", "2d", "1/3", "2/3", 0.9516], ["O", "6i", 0.205, 0.795, 0.7075]], "relaxed_in": "r²SCAN", "starting_structure": "a calculated one, made by putting other elements into a structure from the Materials Project or the Crystallography Open Database and relaxing it with the learned potential PET-OMat"}, "values": {"mean_charges_e": {"Cs": 0.9, "Tl": 0.87, "S": 4.03, "O": -1.45}, "mean_basin_volumes_Å3": {"Cs": 35.3, "Tl": 27.6, "S": 3.6, "O": 17.4}}, "ground_state": {"method": "r²SCAN", "program": "our DFT code", "energy_above_hull_meV_per_atom": 20, "magnetic_order": "none"}, "run_times": {"this_property": ["Our DFT code, r²SCAN single point with Bader charges (14 atoms, 144 k-points): 22 s on 4 vCPUs (Intel Xeon)."]}}